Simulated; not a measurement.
{"formula": "La5SnSi2", "space_group": "I4/mcm", "property": "magnetic ground state among collinear orders", "method": {"name": "r²SCAN", "program": "dft", "known_error": "On metals with no moment on V to Ni or in an f shell in our tests, it told rightly whether a magnet has a net moment or is an antiferromagnet in 4 of 7, gave moments to 7 of 18 that have no magnetic order, and made weak magnets' moments several times too large. Its competing phases and elements may have used any of our builds. Put on one zero, their energies agreed within 0.13 meV per atom in nine of ten, but about one magnetic run in fifty ended in another state."}, "notes": ["The moments are spins alone, and a site's is that within a sphere whose radius is about 0.4 of its atom's shortest bond.", "A label such as La1 counts that element's sites, in the structure's order.", "The values with spin–orbit coupling rest on a further run, with no atom moved and the spins started along c. All the others leave it out.", "The polarisation is averaged over about 0.1 eV.", "r²SCAN can give a metal moments that are too large, or that the real one lacks, and can choose the wrong order."], "caution": "Some of these results are doubtful; see the notes after them.", "structure": {"cell": {"a": 8.139, "c": 14.703}, "sites": [["La", "4c", 0, 0, 0], ["La", "16l", 0.1757, 0.6757, 0.1402], ["Sn", "4a", 0, 0, 0.25], ["Si", "8h", 0.3877, 0.8877, 0]], "relaxed_in": "r²SCAN", "starting_structure": "a calculated one from the Alexandria database"}, "values": {"magnetic_order": "ferromagnetic", "kind_of_order_is_decided_in_this_method": true, "net_moment_μB_per_formula_unit": 1.11, "magnetisation_T": 0.053, "site_moments_μB": {"La1": 0.42, "La2": 0.06, "Sn": -0.05}, "spin_polarisation_at_fermi_level_percent": 53, "with_spin_orbit": {"sizes_of_spin_moments_μB": {"La": {"from": 0.07, "to": 0.42}}, "net_spin_moment_μB_per_formula_unit": 1.13}, "without_it_on_the_same_k_points": {"sizes_of_spin_moments_μB": {"La": {"from": 0.07, "to": 0.42}}, "net_spin_moment_μB_per_formula_unit": 1.13}, "list_of_orders": [{"order": "parallel spins", "energy_meV_per_magnetic_atom": 0}, {"order": "spins opposed in none of the La1–La1 pairs at 5.76 Å and half at 7.35 Å", "energy_meV_per_magnetic_atom": 18.6}, {"order": "spins opposed in all of the La2–La2 pairs at 3.65 Å, none at 4.04 Å, none of the La1–La1 pairs at 5.76 Å and all at 7.35 Å", "energy_meV_per_magnetic_atom": 41}]}, "ground_state": {"method": "r²SCAN", "program": "dft", "energy_above_hull_meV_per_atom": 0}, "notes_on_the_results": {"notes": ["By their coarse meshes of k-points, the list's energies can be several meV off.", "This is the lowest state found from nine collinear starts. The list's distances and energies, per magnetic atom, are from rougher runs with fewer k-points, on the structure relaxed from parallel spins. With the two compared states relaxed and with the full k-points, the best other state of short period (spins opposed in all of the La2–La2 pairs at 3.65 Å, none at 4.04 Å, none of La1–La1 at 5.76 Å and all at 7.35 Å) lies 34 meV per magnetic atom higher. An order that turns over less often, as with two layers up and two down, or unevenly, as with one spin in four, lies closer to parallel spins, at +17.4 meV per magnetic atom with the full k-points, but isn't counted as the best other state. The list leaves out further states, from +65 up. The atoms that count as magnetic here are 1/5 of the La."]}}